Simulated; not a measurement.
{"formula": "BaCl2·H2O", "space_group": "Pnma", "property": "point defect", "of": {"defect": "Fe on Ba's site"}, "method": {"name": "r²SCAN supercell at one k-point, searched from several starting structures in PBEsol, corrected for its size, and set against HSE06's band edges", "program": "VASP 6.6.1, with our DFT code for the band edges and the permittivity, and pydefect 0.10.1 for the correction", "known_error": "Twenty-nine levels of Ti to Cu, nearly all in tetrahedral semiconductors, were 0.2 eV from measured ones on average, but both in gaps of over 3.5 eV were 0.8 too high; formation energies were 0.5 eV off for Schottky and Frenkel pairs, nearly all in halides, and a like calculation of neutral oxygen vacancies was 0.8 eV off."}, "notes": ["Charges from +4 to −4 were calculated, in a supercell of 72 atoms whose images lie 10.2 Å apart. There, at one mean-value k-point, away from Γ, VASP relaxed 48 defect structures with PBEsol, and then, with r²SCAN, the best at each charge that the defect held. A relaxation stops, often at its first step in the second functional, once it is predicted to gain under 4 meV more in the first or 8 meV in the second, and that gain is counted. One that runs out of steps may have up to 50 meV left. The size correction (after Kumagai and Oba) uses a static permittivity of 7.0 to 11.5 by axis.", "The remaining notes are on the crystal's structure and ground state.", "The gap in r²SCAN is typically 20 to 30% too narrow, by our tests."], "caution": "Some of these results are doubtful; see the notes after them.", "values": {"stable_charges": null, "transition_levels": null, "formation_energy_with_fermi_level_at_valence_band_top_eV": null, "formation_energy_with_fermi_level_in_mid_gap_eV": null}, "structure": {"cell": {"a": 11, "b": 4.515, "c": 9.124}, "sites": [["Ba", "4c", 0.1916, 0.25, 0.1013], ["O", "4c", 0.1535, 0.25, 0.5912], ["H", "4c", 0.0824, 0.25, 0.6551], ["H", "4c", 0.1185, 0.25, 0.494], ["Cl", "4c", 0.3783, 0.25, 0.8297], ["Cl", "4c", 0.3967, 0.25, 0.377]], "relaxed_in": "r²SCAN", "starting_structure": "a calculated one from the Materials Project"}, "ground_state": {"method": "r²SCAN", "program": "our DFT code", "energy_above_hull_meV_per_atom": 1, "magnetic_order": "none"}, "notes_on_the_results": {"notes": ["The band edges are HSE06's, by our DFT code, 6.6 eV apart. Aligned by the mean electrostatic potential, HSE06's valence-band top lies 0.56 eV below r²SCAN's, and its conduction-band bottom 0.16 eV above r²SCAN's, whose gap is 5.89 eV with the supercell's settings. Unless it is said below, a deep level stays put while those edges move, so its depth changes by that edge's shift.", "The defect's levels aren't settled, since at a charge of +4, +3, +2, −2, −3 and −4 the whole cell rearranged. Started from the same rearrangement, the perfect supercell gains nothing that matters in PBEsol, so the rearrangement is the defect's own, and reaches too far for this cell.", "The study goes on without counting those runs of the defect, so none of the numbers below is settled. That leaves no calculated state at a charge of +4, +3, −3 and −4, though one there may be stable. It may lie far lower, so any formation energy below may be far too high, and any charge beyond those that were calculated is a guess. As the Fermi level rises through the gap, the defect's charge goes from +1 to 0, then −1, then −2. (+1/0) lies 1.78 eV above the valence-band top and 4.83 eV below the conduction-band bottom. (0/−1) lies 4.97 eV above the valence-band top and 1.65 eV below the conduction-band bottom. (−1/−2) lies 6.01 eV above the valence-band top and 0.61 eV below the conduction-band bottom.", "At a charge of 0, with four unpaired electrons and 94% of the atoms' spin on one Fe, it has 2 O at 2.15 Å, 3 Cl at 2.39 Å and 4 H at 2.64 to 2.71 Å, where Ba had 2 O at 2.83 Å, 7 Cl at 3.17 to 3.38 Å and 4 H at 3.23 to 3.39 Å (of which 4 Cl are now 3.99 to 4.32 Å away), and lies 1.3 Å off the site, and 2 H atoms have moved 1.1 Å towards the defect's site. At a charge of −1, with three unpaired electrons and 98% of the atoms' spin on one Fe, it has 2 O at 2.38 to 2.41 Å, 5 H at 2.46 to 2.87 Å and 3 Cl at 2.46 to 2.49 Å, where Ba had 2 O at 2.83 Å, 7 Cl at 3.17 to 3.38 Å and 4 H at 3.23 to 3.39 Å (of which 4 Cl are now 3.95 to 4.45 Å away), and lies 1.4 Å off the site, and 2 H atoms have moved 1.0 to 1.1 Å towards the defect's site. At a charge of +1, with five unpaired electrons and 85% of the atoms' spin on one Fe, it has 2 O at 2.06 Å, 3 Cl at 2.24 to 2.28 Å and 4 H at 2.61 to 2.65 Å, where Ba had 2 O at 2.83 Å, 7 Cl at 3.17 to 3.38 Å and 4 H at 3.23 to 3.39 Å (of which 4 Cl are now 4.02 to 4.41 Å away), and lies 1.5 Å off the site, and 2 H atoms have moved 1.1 to 1.2 Å towards the defect's site. At a charge of −2, with two unpaired electrons and 95% of the atoms' spin on one Fe, it has 1 H at 1.86 Å and 2 Cl at 2.19 Å, where Ba had 2 O at 2.83 Å, 7 Cl at 3.17 to 3.38 Å and 4 H at 3.23 to 3.39 Å (of which 2 O are now 4.03 to 5.08 Å away, 4 H are now 4.06 to 5.63 Å away and 5 Cl are now 3.76 to 5.48 Å away), and lies 2.5 Å off the site, and 2 H atoms have moved 0.9 Å towards the defect's site.", "Formation energy, not settled: 1.24 eV with the Fermi level in mid-gap (−0.55 eV at the valence-band top and −1.02 eV at the conduction-band bottom), under the conditions of growth that favour the defect most, with chemical potentials, counted from the elements at 0 K, of −1.58 eV for Fe and −6.45 eV for Ba, in equilibrium with Cl₂ gas at 1000 K and 1 bar, H₂ gas at 1000 K and 1 bar, solid BaCl₂ from the Materials Project, solid BaCl₂·2H₂O from the Materials Project and solid Fe₂O₃ from the Materials Project. Where the energy is below zero, the defect would form until it had moved the Fermi level. These energies put the crystal 1 meV per atom above its competing phases of other formulas, which is within the functional's error, so it is taken as level with them, which narrows the chemical potentials' range or fixes them.", "At a charge of +1 the defect can capture an electron from the conduction-band bottom, which frees 4.83 eV. Its luminescence isn't settled, since its levels aren't, so these numbers are only for information. The atoms then move, by 4.8 amu^½ Å in mass-weighted distance, and give 1.02 eV to phonons, so the emission peaks at 3.81 eV. Of that relaxation, 0.42 eV is the correction for the cell's size, mostly for the ions' polarisation beyond it. The motion and its forces are only those within the cell. By the forces that set off that motion, the phonons' mean energy is 73 meV, and so the Huang–Rhys factor is 14. That makes the band 0.64 eV wide at half its height in the cold, and 0.68 eV at 300 K. The two states' parabolas cross 3.6 eV up, which is the classical barrier to capture without light. Any error in HSE06's gap passes into these energies.", "At a charge of +4, +3, +2, −2, −3 and −4 at least one starting structure didn't settle, or rearranged the whole cell, and is left out. Where Fe has a partly filled d or f shell, its levels are less sure, since r²SCAN misplaces such a shell.", "These further numbers aren't settled. States at a charge of +4, +3, +2, −2, −3 and −4 aren't counted, since the whole cell rearranged. If they are counted, then by r²SCAN's own states, at +4, +3, +2, +1, 0, −1, −2, −3 and −4, (0/−2) lies 1.79 eV below the conduction-band bottom, (−2/−3) lies 0.47 eV below the conduction-band bottom, the uncounted state at a charge of +4 misses being stable by 3.58 eV, the uncounted state at a charge of +3 misses being stable by 6.53 eV, the uncounted state at a charge of +2 misses being stable by 1.91 eV and the uncounted state at a charge of −4 misses being stable by 0.58 eV.", "At a charge of −2 it has moved so far that it is really an interstitial beside a vacancy. An electron that might trap itself beside it wasn't sought. Only the nearest neighbours are listed, so longer bonds may be left out."]}, "run_times": {"this_property": ["Our DFT code, r²SCAN single point (24 atoms, 24 k-points): 13 s on 4 vCPUs (AMD EPYC).", "Our DFT code, HSE06 single point with band energies (24 atoms, 12 k-points, bands at 2 k-points): 88 s on 16 vCPUs (AMD EPYC).", "Our DFT code, r²SCAN single point with band energies (24 atoms, 48 k-points, bands at 4 k-points): 22 s on 4 vCPUs (AMD EPYC).", "Our DFT code, r²SCAN DFPT Γ-point phonons, permittivity and Born charges with their ground state (24 atoms, 24 k-points, further k-points of its own for the field's response): 49 s on 16 vCPUs (AMD EPYC).", "pydefect, finite-size charge corrections, 61 runs: 1 to 3 s each on 4 vCPUs, summing to 2.1 min.", "Its runs, timed or not, include those on the perfect crystal, and any on an element, but not those behind its hull of competing phases."]}}